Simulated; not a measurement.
{"formula": "Sr7Ag2Au2", "space_group": "Imm2", "property": "plasma frequency and Fermi velocity", "method": {"name": "r²SCAN", "program": "The DFT code and BoltzTraP2 26.3.1", "known_error": "In our tests on 28 metals, its plasma frequencies missed the measured ones by 13% in the median and were mostly too high, most of all in the magnets Fe and FeSn, at 1.7 and 2.6 times the measured."}, "notes": ["BoltzTraP2 interpolated the bands from 282 irreducible k-points. The sums over the Fermi surface are at 300 K, without spin–orbit coupling. The plasma frequency is Drude's, unscreened. All electrons are taken to have one mean free path λ, which isn't calculated. Correlations that make electrons heavier are left out."], "structure": {"cell": {"a": 4.391, "b": 17.118, "c": 10.594}, "sites": [["Sr", "2a", 0, 0, 0], ["Sr", "4d", 0, 0.115, 0.396], ["Sr", "4d", 0, 0.3102, 0.6047], ["Sr", "4d", 0, 0.3663, 0.2415], ["Ag", "2a", 0, 0, 0.6617], ["Ag", "2b", 0, 0.5, 0.7271], ["Au", "4d", 0, 0.2413, 0.8963]], "relaxed_in": "r²SCAN", "starting_structure": "a calculated one from the Alexandria database"}, "values": {"plasma_frequency_eV": 2.55, "rms_fermi_velocity_1e5_m_per_s": 3.88, "resistivity_times_mean_free_path_1e-16_ohm_m2": 31.4, "lowest_plasma_frequency_eV": 2.4, "highest_plasma_frequency_eV": 2.64, "resistivity_times_mean_free_path_along_best_axis_1e-16_ohm_m2": 28.8, "resistivity_times_mean_free_path_along_worst_axis_1e-16_ohm_m2": 35.5}, "ground_state": {"method": "r²SCAN", "program": "dft", "energy_above_hull_meV_per_atom": 34, "magnetic_order": "none"}, "notes_on_the_results": {"notes": ["The plasma frequency is 2.64 eV along b, 2.60 along c and 2.40 along a, with a root mean square of 2.55. On their own k-mesh, these sums have 0.60 states per eV and atom at the Fermi level.", "The resistivity times λ is 28.8 × 10⁻¹⁶ Ω m² along b, 30.6 along c and 35.5 along a, with a harmonic mean of 31.4."]}, "run_times": {"this_property": ["r²SCAN single point with band energies, 5 runs (11 atoms, 135 k-points): from 16 s (bands at 44 k-points) to 75 s (bands at 320 k-points) on 16 vCPUs (AMD EPYC), summing to 3.9 min.", "BoltzTraP2, band interpolation and Boltzmann transport, 3 runs (11 atoms, 7 bands): from 2 s (44 irreducible k-points) to 3 s (282 irreducible k-points) on 4 vCPUs (AMD EPYC), summing to 8 s.", "Together these used 63 vCPU-minutes."]}}